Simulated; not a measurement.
{"formula": "Cu5GeP", "space_group": "P4/mmm", "property": "relaxed structure and formation energy", "method": {"name": "r²SCAN", "program": "dft", "known_error": "On alloys and other crystals with few anions or none in our tests, it missed measured formation enthalpies by 0.05 eV per atom and volumes by 1.5% on average. Its competing phases and elements may have used any of our builds. Put on one zero, their energies agreed within 0.13 meV per atom in nine of ten, but about one magnetic run in fifty ended in another state."}, "notes": ["A learned potential took the relaxation's first steps, and DFT finished it. No distortion of lower symmetry was looked for, except any that an order of spins or orbitals brings, so the crystal may be unstable against one.", "The hull is built from a list of measured and predicted phases of these elements, in the same method. Most of those were relaxed by a learned potential and then loosely by DFT, which in a few left the potential's cell as it was.", "In our tests the cohesive energies of 22 transition metals missed by 0.4 eV per atom on average, and a compound carries its elements' errors in proportion.", "The states at the Fermi level are averaged over about 0.1 eV.", "A label such as Cu1 counts that element's sites, in the structure's order.", "The formation energy is relative to fcc Cu, diamond Ge and black P (measured enthalpies usually start from red P or else from white P, which lies higher).", "Our list of phases has no other structure of this formula, so none was compared."], "structure": {"cell": {"a": 3.868, "c": 6.021}, "sites": [["Cu", "1a", 0, 0, 0], ["Cu", "4i", 0, 0.5, 0.2812], ["Ge", "1c", 0.5, 0.5, 0], ["P", "1b", 0, 0, 0.5]], "relaxed_in": "r²SCAN", "before_relaxation": {"source": "a calculated one from the Alexandria database", "space_group": "P4/mmm", "cell": {"a": 3.905, "c": 6.12}, "sites": [["Cu", "1a", 0, 0, 0], ["Cu", "4i", 0, 0.5, 0.2828], ["Ge", "1c", 0.5, 0.5, 0], ["P", "1b", 0, 0, 0.5]]}}, "values": {"formation_energy_eV_per_atom": -0.019, "energy_above_hull_meV_per_atom": 34, "cohesive_energy_eV_per_atom": 3.84, "band_gap_eV": 0.0, "states_at_fermi_level_per_eV_per_atom": 0.26, "unenhanced_sommerfeld_coefficient_mJ_per_K2_per_mol_of_atoms": 0.61, "density_g_per_cm3": 7.77, "volume_Å3_per_atom": 12.87, "magnetic_order": "none", "dimensions_of_bonding": 3, "is_polar": false, "nearest_neighbours_Å": {"Cu–P": 2.34, "Cu–Cu": 2.57, "Cu–Ge": 2.57}, "neighbours": {"Cu1": "8 Cu at 2.57 Å and 4 Ge at 2.73 Å", "Cu2": "2 P at 2.34 Å, 7 Cu (2 at 2.57, 1 at 2.63 and 4 at 2.73 Å) and 2 Ge at 2.57 Å", "Ge": "12 Cu (8 at 2.57 and 4 at 2.73 Å) [cuboctahedron]", "P": "8 Cu at 2.34 Å [PCu₈ cube]"}, "shortest_distances_of_other_pairs_Å": {"Ge–Ge": 3.87}, "lowest_mixture_of_other_formulas": [{"formula": "Cu2P", "space_group": "Fm-3m", "share_of_atoms": 0.429, "formation_energy_eV_per_atom": -0.123, "structure_is_from": "Alexandria"}, {"formula": "Cu", "share_of_atoms": 0.429}, {"formula": "Ge", "share_of_atoms": 0.143}], "energy_above_that_mixture_meV_per_atom": 34}, "notes_on_the_results": {"notes": ["The relaxed crystal is itself among the listed phases, one from Alexandria.", "No lower state came from starting with parallel spins."]}, "run_times": {"relaxation_and_ground_state": ["The learned potential PET-MAD, first guess at the structure, which DFT may not use (7 atoms): 10 s on 4 vCPUs (Intel Xeon).", "r²SCAN single point, 5 runs (7 atoms): from 4 s (384 k-points, light settings) to 11 s (968 k-points) on 4 vCPUs, summing to 34 s.", "r²SCAN relaxation (7 atoms, 392 k-points, 6 steps): 8 s on 4 vCPUs (AMD EPYC).", "r²SCAN single point with band energies (7 atoms, 490 k-points, bands at 233 k-points): 24 s on 4 vCPUs (Intel Xeon Platinum 8124M).", "Together these used 5.1 vCPU-minutes."]}}